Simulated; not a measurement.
{"formula": "Ba2Ag6In", "space_group": "P-3m1", "property": "electric field gradients and quadrupole couplings", "method": {"name": "r²SCAN", "program": "dft", "known_error": "In our tests on 74 crystals, 83 quadrupole couplings of various elements lay typically 10% from the measured ones, and within 25% four times in five, though small ones can be far off."}, "notes": ["The gradients are for atoms at rest. Vzz is the tensor's principal value of largest size. A coupling is the size of eQVzz/h, for the isotope's tabulated quadrupole moment Q (Stone, IAEA, INDC(NDS)-0833, 2021).", "Spin–orbit coupling is left out, which can move the gradients at and beside In. In our tests it moved some heavy elements' by next to nothing, and Bi's in Bi₂Se₃ by over half."], "caution": "Some of these results are doubtful; see the notes after them.", "structure": {"cell": {"a": 6.382, "c": 6.369}, "sites": [["Ba", "2d", "1/3", "2/3", 0.1514], ["Ag", "6i", 0.1807, 0.8193, 0.659], ["In", "1a", 0, 0, 0]], "relaxed_in": "r²SCAN", "starting_structure": "a calculated one from the Alexandria database"}, "values": {"sites": {"Ba": {"Vzz_1e21_V_per_m2": -1.97, "asymmetry": 0.0, "isotope": "137Ba", "quadrupole_coupling_size_MHz": 11.2, "highest_NQR_line_MHz": 5.62}, "Ag": {"Vzz_1e21_V_per_m2": -4.95, "asymmetry": 0.87}, "In": {"Vzz_1e21_V_per_m2": 5.27, "asymmetry": 0.0, "Vzz_axis": "along c", "isotope": "115In", "quadrupole_coupling_size_MHz": 98.3, "highest_NQR_line_MHz": 16.4}}}, "ground_state": {"method": "r²SCAN", "program": "dft", "energy_above_hull_meV_per_atom": 57, "magnetic_order": "none"}, "notes_on_the_results": {"notes": ["At In, a coarser mesh of k-points changes the gradient by 8%.", "By Löwdin's projections, In's p orbital along the axis of Vzz holds 0.85 electrons, and the two across it 0.88 each on average. These counts move charge from anions to cations, so they compare only between sites with like neighbours, and to about 0.03 electron. In our tests an imbalance of under 0.2 electron followed the gradient poorly.", "At Ba and Ag, a coarser mesh of k-points may change the gradient by up to a quarter, or by 0.04 × 10²¹ V/m² where it is small.", "Where the asymmetry is near 1, Vzz's sign and axis say little."]}, "run_times": {"this_property": ["r²SCAN single point with electric field gradients, 2 runs (9 atoms): 15 s (10×10×10 k-mesh) and 19 s (13×13×13 k-mesh) on 16 vCPUs (AMD EPYC).", "r²SCAN single point (9 atoms, 486 k-points): 31 s on 4 vCPUs (AMD EPYC).", "Together these used 11 vCPU-minutes."]}}